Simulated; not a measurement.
{"material": "amorphous Hf₆₉Y₁₇Si₉Al₅ oxide", "family": "amorphous high-κ oxides", "design": {"base": "Hf", "second": "Y", "second_percent": 17, "third": "Al", "third_percent": 5, "fourth": "Si", "fourth_percent": 9, "nitrogen": 0}, "nominal_atomic_percent": {"Al": 1.73, "Hf": 23.88, "O": 65.4, "Si": 3.11, "Y": 5.88}, "method": "The learned potential PET-MAD-S 1.6 cooled 6 melts of about 101 atoms (starting temperature 4100 to 4500 K) at 91 to 98 K/ps, with its pressure corrected to DFT's, to 45% of their starting temperature, and then to 300 K in a few ps. r²SCAN+rVV10 then relaxed each glass's atoms and volume at 0 K. Springs kept the hot anions from pairing. So fast a quench leaves more disorder than a real glass has, and the composition may really crystallise or unmix. VASP then calculated the cells in r²SCAN+rVV10 at one k-point, without spin. A cell counts as relaxed if no force is over 0.15 eV/Å. A learned potential proposes how the ions follow a strain or a field, and directions in which it slides are pinned. That can leave one cell's modulus a fifth too high. The moduli are Voigt's averages, an upper bound. Neighbours are counted within 1.32 times the cation's usual distance to its three nearest anions, and their means are over the cations. The mean bond length averages each kind of bond's median. The formation energy is from the elements' crystals and molecules, whose runs had their own cutoff and k-meshes, with no correction. The electrons' responses are plain r²SCAN's. The spectrum is of independent electrons on a finer mesh, with the empty bands raised by HSE06's shift. Tauc's line is fitted where α is 30,000 to 200,000 per cm, and no gap is given where it ends well below the cells' lowest transitions. The index is at 633 nm, from ε∞ in a finite field, with that spectrum's dispersion.", "check_against_measurements": {"summary": "Against measurements on dense films and bulk glasses of oxides and oxynitrides, this method's mean error, and its root-mean-square error in a change, were: density 1% low and 5% (45 cases); Young's modulus 18% low and 21% (29 cases); index 1% high and 3% (34 cases); dielectric constant κ 3% low and 37% (76 cases); Tauc gap 13% low and 23% (31 cases, and 1 with no value). Over amorphous materials of all sorts, they were 1% high and 2% for 50 bond lengths, and 1% high and 13% for 53 coordination numbers. No formation energy or thermal conductivity was compared.", "properties": {"density": {"bar": "met", "least_change_taken_as_resolved": "12%"}, "Young's modulus": {"bar": "missed, with an error in a change of 21% (23% among films), against a bar of 11% and 64% for predicting no change", "least_change_taken_as_resolved": "26%"}, "refractive index": {"bar": "missed, with an error in a change of 4.1% among films, against a bar of 3.5% and 19% for predicting no change", "least_change_taken_as_resolved": "7%"}, "dielectric constant κ": {"bar": "missed, with an error in a change of 37% (45% among films), against a bar of 15% and 90% for predicting no change", "least_change_taken_as_resolved": "57%"}, "Tauc gap": {"bar": "missed, with an error in a change of 23%, against a bar of 9% and 39% for predicting no change", "least_change_taken_as_resolved": "26%"}, "mean bond length": {"bar": "missed, with an error in a change of 2.7% among films, against a bar of 2% and 22% for predicting no change", "least_change_taken_as_resolved": "4%"}, "mean coordination number": {"bar": "missed, with an error in a change of 13% (15% among films), against a bar of 10% and 69% for predicting no change", "least_change_taken_as_resolved": "17%"}}}, "density_g_per_cm3": {"mean": 8.031, "standard_error": 0.108, "cells": 6}, "youngs_modulus_gpa": {"mean": 148.927, "standard_error": 3.652, "cells": 6}, "refractive_index": {"mean": 2.017, "standard_error": 0.019, "cells": 4}, "static_dielectric_constant": {"mean": 17.26, "standard_error": 1.487, "cells": 4}, "tauc_gap_ev": {"mean": 5.618, "standard_error": 0.051, "cells": 4}, "mean_coordination": {"mean": 6.215, "standard_error": 0.075, "cells": 6}, "mean_bond_length_angstrom": {"mean": 2.11, "standard_error": 0.006, "cells": 6}, "formation_energy_ev_per_atom": {"mean": -3.67, "standard_error": 0.005, "cells": 6}, "reuss_lower_bound_on_youngs_modulus_gpa": 136.762, "neighbours": {"Al": {"O": {"number": 5.0, "median_distance_angstrom": 1.842}}, "Hf": {"O": {"number": 6.375, "median_distance_angstrom": 2.108}}, "O": {"Al": {"number": 0.139, "median_distance_angstrom": 1.842}, "Hf": {"number": 2.324, "median_distance_angstrom": 2.108}, "Si": {"number": 0.2, "median_distance_angstrom": 1.64}, "Y": {"number": 0.625, "median_distance_angstrom": 2.327}}, "Si": {"O": {"number": 4.158, "median_distance_angstrom": 1.64}}, "Y": {"O": {"number": 7.057, "median_distance_angstrom": 2.327}}}, "spectrum": {"note": "Near and below the gap it includes the defect states that so fast a quench leaves.", "photon_energy_ev": [4.6, 5.1, 5.6, 6.1, 6.6, 7.1, 7.6, 8.1, 8.6], "epsilon_2": [0.0, 0.0, 0.02, 0.326, 1.16, 2.556, 3.826, 4.562, 4.838]}, "notes_on_the_results": {"remarks": ["HSE06's highest filled and lowest empty levels at Γ, which may be a defect's, lie 5.58, 5.42, 5.63, 5.38 eV apart in the cells. It puts the six levels on each side of the gap 1.11 eV further apart, on average, than r²SCAN does.", "Tauc's line is fitted to the cells' mean r²SCAN spectrum of independent electrons, raised by that much, where α is 30,000 to 200,000 cm⁻¹. α first reaches 10,000 cm⁻¹ at 5.80 eV and 100,000 cm⁻¹ at 6.45 eV.", "The cells' own indices are 2.071, 2.005, 2.001, 1.989, and those cells' mean density is 7.981 g/cm³."]}, "run_times": ["melt and quench on the learned potential PET-MAD-S 1.6 (with VASP's single points, to correct its pressure), 6 runs (99 to 101 atoms): 5,956 to 7,505 s each on 4 vCPUs (AMD EPYC).", "r²SCAN+rVV10 relaxation in VASP, 6 runs (99 to 101 atoms): 261 to 646 s each on 16 vCPUs (AMD EPYC, Intel Xeon).", "r²SCAN response to a field in VASP, 4 runs (99 to 101 atoms): 1,023 to 3,679 s each on 16 vCPUs (AMD EPYC, Intel Xeon).", "r²SCAN+rVV10 force constants in VASP, 4 runs (99 to 101 atoms): 654 to 1,252 s each on 16 vCPUs (AMD EPYC, Intel Xeon).", "r²SCAN+rVV10 elastic constants in VASP, 6 runs (99 to 101 atoms): 971 to 1,570 s each on 16 vCPUs (AMD EPYC, Intel Xeon).", "HSE06 levels in VASP, 4 runs (99 to 101 atoms): 232 to 386 s each on 16 vCPUs (AMD EPYC, Intel Xeon).", "r²SCAN optical spectrum in VASP, 4 runs (99 to 101 atoms): 630 to 951 s each on 16 vCPUs (AMD EPYC, Intel Xeon)."]}